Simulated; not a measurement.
{"subject": "A step of wet etching: the Si–O bond of SiF–O at a corner of the prism Si₆O₉, on the edge between its two triangles, whose other corners bear H, attacked in water by water, with 3 further water molecules", "context": "The cluster is a free molecule that stands for one site of SiO₂, with no lattice to hold it. The etchant is met in rinses and every aqueous bath. Clusters and etchants are crossed systematically, so this needn't be a workable etch, and one step's rate isn't a film's etch rate.", "cluster_smiles": "F[Si:1]12O[SiH]3O[SiH]4O[SiH](O[SiH](O3)O1)O[SiH](O4)[O:2]2", "etchant_smiles": "[OH2:3]", "numbered_atoms": "1 is the centre, 2 leaves it, and 3 or an atom like it attacks. Protons on N, O, S and halogens are free to move, so the names are of the starting forms.", "total_charge": 0, "method": {"search": "A learned potential (OrbMol-v2), with a correction for the solvent that we fitted to DFT, searched at random for the complexes, intermediates and saddles, with protons passing directly or by way of the other molecules. It kept only paths on which the named etchant breaks the named bond, though a water may bind the centre too, and which leave the cluster's other bonds whole. So an attack by another of the molecules, on another bond or on a capping group may be faster. Most of that search ran on a quicker network that we taught to copy the potential, which then refined the lowest. All structures are closed shells, so no path by way of radicals, or of the solid's own electrons and holes, was searched.", "structures_and_vibrations": "B3LYP-D4 in PySCF, in a C-PCM continuum of water with SMD's radii (but at least 2 Å for metals), then converged the lowest candidates, followed each saddle downhill to both its ends by relaxations in short steps, and gave the vibrations, by differences of its forces. Its basis is def2-SVP on H to F, and def2-TZVP on heavier atoms without the main groups' f functions, with diffuse functions on N, chalcogens and halogens. Every structure, vibration and energy here is from DFT or beyond. ", "energies": "Final energies are single points by PySCF, in the def2-TZVPD basis with density fitting, in SMD's continuum of water at 25 °C, with SMD18's radii for Br and I and at least 2 Å for each metal. Elements past Kr have def2's scalar-relativistic core potentials, and there is no other relativity, no spin–orbit coupling and no counterpoise correction. The second continuum is C-PCM, with 1.2 times the van der Waals radii (1.32 Å for H, and at least 2.4 Å for metals) and no surface tensions. The values in a vacuum are on the same structures. There most ions with two or more negative charges don't bind their last electrons, which only the basis holds in. CCSD(T) is a composite estimate of its basis limit in a vacuum, with ωB97M-V's solvation energy added: Hartree–Fock in quadruple zeta, MP2's correlation extrapolated from triple and quadruple zeta (both by PySCF), and Psi4's DLPNO-CCSD(T) less its local MP2 in triple zeta, with its normal cut-offs, but for a tight one on pairs and looser ones on triples. The bases are jun-cc-pV(n+d)Z for H, B to F and Al to Cl, cc-pwCVnZ for the d block, and aug-cc-pwCVnZ less its highest diffuse shell for the heavier p block, with core potentials from Cu on. The d block's outer cores and the heavier p block's d shells are correlated, and other cores are frozen. On 14 small reactions of ours, the local approximation was 0.014 eV (0.6% of their mean size) from canonical CCSD(T) on average, and at most 0.04 eV (3%), and bound every complex a little too weakly.", "charges_and_bond_orders": "Charges, Wiberg's bond orders (both in intrinsic atomic orbitals) and frontier levels are ωB97M-V's in SMD. Atoms are numbered by their lines in that point's own structure, and angles are in degrees.", "free_energies": "A free energy adds to each method's energy the zero-point and thermal terms of a rigid rotor and harmonic oscillator, with Grimme's free-rotor entropy for soft modes, at 1 mol/L. Each state is the lowest arrangement that was found for it, with no symmetry number or entropy of conformers, so values are for one bond. Changes of conformer and of hydrogen bonds, the moves of protons away from an intermediate's centre or within the reactants' and products' complexes, and a metal's uptake of water are all taken to be fast.", "barriers_and_rates": "The barrier is the largest rise in free energy along the path, from the separate reactants, their complex, or any intermediate that is reached before that rise's top. B3LYP-D4, with estimated thermal terms, judges which minima off the path are so reached. But where such a minimum seemed deep enough to raise the barrier, and its way in lay within about 30 kJ/mol of that top, ωB97M-V at 25 °C settles it for all methods. Every method's barrier is along the path that is lowest by ωB97M-V, which needn't be its own lowest. Rates are Eyring's, with no tunnelling or recrossing. The continuum is that of pure water at 25 °C at every temperature, which is a rough stand-in for a hot or concentrated bath, and its own entropy is counted in the energy. Bringing molecules together costs a gas's entropy here, so a barrier from the separate reactants probably grows too fast with temperature, by roughly 15 kJ/mol in 100 K, and these rates give no reliable activation energy."}, "known_errors": "These calculations missed their check against measurements, in every method. On 31 measured rates of molecules in water, ωB97M-V's barriers are 13 kJ/mol (17%) off on average, which is over a hundredfold in rate. It orders 49 of 53 clearly different pairs of molecules' rates rightly, but its differences are about as far off as the measured ones are large. Against 19 etch rates of Si, Ge and their compounds, each taken as one site's barrier, it's 27 kJ/mol (30%) off, and orders only 16 of 21 clear pairs rightly, so it doesn't predict selectivities. Its 22 activation energies are 30 kJ/mol (51%) too low on average. No molecule tested an oxidation, fluoride's attack on Si, or any bond of Si or Ge but Si–O, and nothing tested HfO₂, ZrO₂, a low-k film or any III–V compound but AlN. For Si–O bonds, ωB97M-V's barriers are 13 kJ/mol (19%) too high on average for four methylsiloxanes with H₃O⁺ and OH⁻, but 30 (30%) too low against six etch rates of silica. In our own tests, three new searches in place of the one, with an earlier and less thorough way of following them up, moved 102 barriers by 4 kJ/mol (6%) on average, 13 of them by over 10, and by at most 26. Converging and vibrating the structures again in a triple-zeta basis on every atom moved 21 smaller cases' barriers by 1.2 kJ/mol (1.4%) on average, and by at most 4. The forces leave out the grid's response. Adding it, on a finer grid, moved 34 structures' free energies by 0.3 kJ/mol on average (0.4% of a typical barrier), and by at most 3.", "separate_reactants": {"about": "The zero of every level is the cluster alone at 1 mol/L, and the etchant together with its waters at 13.8 mol/L, which is pure water's 55.3 shared among such clusters, each in the continuum.", "cluster": {"centre": "Si2", "centre's_charge": 2.02, "centre's_neighbours": [{"atoms": "Si2–O3", "group": "O(Si), which leaves", "length_ang": 1.616, "bond_order": 0.73, "charge": -1.01, "hydrogen_bonds_accepted": 0}, {"atoms": "Si2–F1", "group": "F", "length_ang": 1.585, "bond_order": 0.67, "charge": -0.56, "hydrogen_bonds_accepted": 0, "angle_from_the_leaving_atom": 108}, {"atoms": "Si2–O15", "group": "O(Si)", "length_ang": 1.625, "bond_order": 0.73, "charge": -1.01, "hydrogen_bonds_accepted": 0, "angle_from_the_leaving_atom": 111}, {"atoms": "Si2–O16", "group": "O(Si)", "length_ang": 1.625, "bond_order": 0.73, "charge": -1.01, "hydrogen_bonds_accepted": 0, "angle_from_the_leaving_atom": 111}], "highest_filled_eV": -12.079, "lowest_empty_eV": 0.802}, "etchant_with_its_waters": {"molecules": "4 H₂O", "highest_filled_eV": -11.552}}, "mechanism": "associative: the centre takes a new group, and the bond breaks afterwards", "lowest_path_found": [{"point": "the reactants' complex", "molecules": "Si₆H₅O₉F + 4 H₂O", "free_energy_at_25_C_kJ_per_mol": {"ωB97M-V": 21.3, "PBE0-D3(BJ)": 20.5, "r²SCAN-D4": 19.0, "LC-ωPBE-D3(BJ)": 20.8, "ωB97M-V in C-PCM": 25.5}, "energy_without_thermal_terms_by_ωB97M-V_kJ_per_mol": -26.2, "centre": "Si2", "centre's_charge": 2.0, "centre's_neighbours": [{"atoms": "Si2–O16", "group": "O(Si), which leaves", "length_ang": 1.618, "bond_order": 0.73, "charge": -1.0, "hydrogen_bonds_accepted": 0}, {"atoms": "Si2–F1", "group": "F", "length_ang": 1.585, "bond_order": 0.67, "charge": -0.56, "hydrogen_bonds_accepted": 0, "angle_from_the_leaving_atom": 108}, {"atoms": "Si2–O3", "group": "O(Si)", "length_ang": 1.625, "bond_order": 0.73, "charge": -1.01, "hydrogen_bonds_accepted": 0, "angle_from_the_leaving_atom": 111}, {"atoms": "Si2–O12", "group": "O(Si)", "length_ang": 1.621, "bond_order": 0.73, "charge": -1.01, "hydrogen_bonds_accepted": 0, "angle_from_the_leaving_atom": 111}]}, {"point": "saddle 1", "what": "Between the two ends of its descents, Si2–O19 forms.", "unstable_mode_per_cm": "112i", "that_mode_mostly_changes": ["Si2–O19"], "free_energy_at_25_C_kJ_per_mol": {"ωB97M-V": 38.5, "PBE0-D3(BJ)": 41.9, "r²SCAN-D4": 36.9, "LC-ωPBE-D3(BJ)": 40.8, "ωB97M-V in C-PCM": 42.0}, "energy_without_thermal_terms_by_ωB97M-V_kJ_per_mol": -17.3, "centre": "Si2", "centre's_charge": 1.96, "centre's_neighbours": [{"atoms": "Si2–O16", "group": "O(Si), which leaves", "length_ang": 1.633, "bond_order": 0.7, "charge": -1.0, "hydrogen_bonds_accepted": 0}, {"atoms": "Si2–F1", "group": "F", "length_ang": 1.6, "bond_order": 0.65, "charge": -0.57, "hydrogen_bonds_accepted": 0, "angle_from_the_leaving_atom": 115}, {"atoms": "Si2–O3", "group": "O(Si)", "length_ang": 1.672, "bond_order": 0.66, "charge": -1.02, "hydrogen_bonds_accepted": 0, "angle_from_the_leaving_atom": 102}, {"atoms": "Si2–O12", "group": "O(Si)", "length_ang": 1.634, "bond_order": 0.71, "charge": -1.01, "hydrogen_bonds_accepted": 0, "angle_from_the_leaving_atom": 116}, {"atoms": "Si2–O19", "group": "OH₂", "length_ang": 2.277, "bond_order": 0.21, "charge": -0.7, "hydrogen_bonds_accepted": 1, "angle_from_the_leaving_atom": 83}]}, {"point": "intermediate 1", "what": "an adduct", "molecules": "Si₆H₇O₁₀F + 3 H₂O", "free_energy_at_25_C_kJ_per_mol": {"ωB97M-V": 31.5, "PBE0-D3(BJ)": 32.6, "r²SCAN-D4": 28.2, "LC-ωPBE-D3(BJ)": 30.9, "ωB97M-V in C-PCM": 37.5}, "energy_without_thermal_terms_by_ωB97M-V_kJ_per_mol": -26.5, "centre": "Si2", "centre's_charge": 1.94, "centre's_neighbours": [{"atoms": "Si2–O16", "group": "O(Si), which leaves", "length_ang": 1.659, "bond_order": 0.66, "charge": -1.01, "hydrogen_bonds_accepted": 0}, {"atoms": "Si2–F1", "group": "F", "length_ang": 1.626, "bond_order": 0.61, "charge": -0.59, "hydrogen_bonds_accepted": 0, "angle_from_the_leaving_atom": 116}, {"atoms": "Si2–O3", "group": "O(Si)", "length_ang": 1.715, "bond_order": 0.6, "charge": -1.02, "hydrogen_bonds_accepted": 0, "angle_from_the_leaving_atom": 96}, {"atoms": "Si2–O12", "group": "O(Si)", "length_ang": 1.661, "bond_order": 0.67, "charge": -1.02, "hydrogen_bonds_accepted": 0, "angle_from_the_leaving_atom": 117}, {"atoms": "Si2–O17", "group": "OH₂", "length_ang": 1.909, "bond_order": 0.4, "charge": -0.71, "hydrogen_bonds_accepted": 0, "angle_from_the_leaving_atom": 89}]}, {"point": "saddle 2", "what": "Between the two ends of its descents, H27 moves from O17 to O19.", "unstable_mode_per_cm": "74i", "that_mode_mostly_changes": ["O19–H27", "Si2–O17"], "free_energy_at_25_C_kJ_per_mol": {"ωB97M-V": 48.6, "PBE0-D3(BJ)": 47.0, "r²SCAN-D4": 42.3, "LC-ωPBE-D3(BJ)": 43.9, "ωB97M-V in C-PCM": 55.8}, "energy_without_thermal_terms_by_ωB97M-V_kJ_per_mol": -2.4, "centre": "Si2", "centre's_charge": 1.94, "centre's_neighbours": [{"atoms": "Si2–O16", "group": "O(Si), which leaves", "length_ang": 1.655, "bond_order": 0.65, "charge": -1.01, "hydrogen_bonds_accepted": 0}, {"atoms": "Si2–F1", "group": "F", "length_ang": 1.668, "bond_order": 0.56, "charge": -0.62, "hydrogen_bonds_accepted": 0, "angle_from_the_leaving_atom": 100}, {"atoms": "Si2–O3", "group": "O(Si)", "length_ang": 1.694, "bond_order": 0.62, "charge": -1.02, "hydrogen_bonds_accepted": 0, "angle_from_the_leaving_atom": 104}, {"atoms": "Si2–O12", "group": "O(Si)", "length_ang": 1.699, "bond_order": 0.64, "charge": -1.01, "hydrogen_bonds_accepted": 0, "angle_from_the_leaving_atom": 106}, {"atoms": "Si2–O17", "group": "OH₂", "length_ang": 1.817, "bond_order": 0.49, "charge": -0.7, "hydrogen_bonds_accepted": 0, "angle_from_the_leaving_atom": 102}], "other_changing_bonds": [{"atoms": "O17–H27", "length_ang": 1.057, "bond_order": 0.58}, {"atoms": "O19–H27", "length_ang": 1.437, "bond_order": 0.24}]}, {"point": "intermediate 2", "what": "an adduct", "molecules": "Si₆H₆O₁₀F⁻ + H₃O⁺ + 2 H₂O", "free_energy_at_25_C_kJ_per_mol": {"ωB97M-V": 42.0, "PBE0-D3(BJ)": 37.8, "r²SCAN-D4": 32.3, "LC-ωPBE-D3(BJ)": 38.2, "ωB97M-V in C-PCM": 55.0}, "energy_without_thermal_terms_by_ωB97M-V_kJ_per_mol": -16.4, "centre": "Si2", "centre's_charge": 1.91, "centre's_neighbours": [{"atoms": "Si2–O16", "group": "O(Si), which leaves", "length_ang": 1.674, "bond_order": 0.64, "charge": -1.01, "hydrogen_bonds_accepted": 0}, {"atoms": "Si2–F1", "group": "F", "length_ang": 1.714, "bond_order": 0.5, "charge": -0.65, "hydrogen_bonds_accepted": 0, "angle_from_the_leaving_atom": 91}, {"atoms": "Si2–O3", "group": "O(Si)", "length_ang": 1.67, "bond_order": 0.66, "charge": -1.01, "hydrogen_bonds_accepted": 0, "angle_from_the_leaving_atom": 116}, {"atoms": "Si2–O12", "group": "O(Si)", "length_ang": 1.82, "bond_order": 0.47, "charge": -1.0, "hydrogen_bonds_accepted": 1, "angle_from_the_leaving_atom": 90}, {"atoms": "Si2–O19", "group": "OH", "length_ang": 1.68, "bond_order": 0.7, "charge": -0.87, "hydrogen_bonds_accepted": 1, "angle_from_the_leaving_atom": 121}]}, {"point": "saddle 3", "what": "Between the two ends of its descents, H26 moves from O17 to O16 and H27 moves from O18 to O17.", "unstable_mode_per_cm": "246i", "that_mode_mostly_changes": ["O17–H26", "O16–H26"], "free_energy_at_25_C_kJ_per_mol": {"ωB97M-V": 60.0, "PBE0-D3(BJ)": 60.2, "r²SCAN-D4": 52.6, "LC-ωPBE-D3(BJ)": 56.9, "ωB97M-V in C-PCM": 65.9}, "energy_without_thermal_terms_by_ωB97M-V_kJ_per_mol": 11.9, "centre": "Si2", "centre's_charge": 1.92, "centre's_neighbours": [{"atoms": "Si2–O16", "group": "OH(Si), which leaves", "length_ang": 1.945, "bond_order": 0.37, "charge": -0.88, "hydrogen_bonds_accepted": 0}, {"atoms": "Si2–F1", "group": "F", "length_ang": 1.698, "bond_order": 0.52, "charge": -0.63, "hydrogen_bonds_accepted": 0, "angle_from_the_leaving_atom": 176}, {"atoms": "Si2–O3", "group": "O(Si)", "length_ang": 1.676, "bond_order": 0.63, "charge": -1.01, "hydrogen_bonds_accepted": 1, "angle_from_the_leaving_atom": 89}, {"atoms": "Si2–O12", "group": "O(Si)", "length_ang": 1.66, "bond_order": 0.66, "charge": -1.02, "hydrogen_bonds_accepted": 0, "angle_from_the_leaving_atom": 89}, {"atoms": "Si2–O20", "group": "OH", "length_ang": 1.644, "bond_order": 0.78, "charge": -0.89, "hydrogen_bonds_accepted": 0, "angle_from_the_leaving_atom": 83}], "other_changing_bonds": [{"atoms": "O16–H26", "length_ang": 1.128, "bond_order": 0.49}, {"atoms": "O17–H26", "length_ang": 1.315, "bond_order": 0.33}, {"atoms": "O18–H27", "length_ang": 1.626, "bond_order": 0.15}]}, {"point": "intermediate 3", "what": "an adduct", "molecules": "Si₆H₇O₁₀F + 3 H₂O", "free_energy_at_25_C_kJ_per_mol": {"ωB97M-V": 57.8, "PBE0-D3(BJ)": 60.0, "r²SCAN-D4": 53.5, "LC-ωPBE-D3(BJ)": 56.9, "ωB97M-V in C-PCM": 61.4}, "energy_without_thermal_terms_by_ωB97M-V_kJ_per_mol": 11.7, "centre": "Si2", "centre's_charge": 1.93, "centre's_neighbours": [{"atoms": "Si2–O16", "group": "OH(Si), which leaves", "length_ang": 2.006, "bond_order": 0.33, "charge": -0.86, "hydrogen_bonds_accepted": 0}, {"atoms": "Si2–F1", "group": "F", "length_ang": 1.685, "bond_order": 0.53, "charge": -0.62, "hydrogen_bonds_accepted": 0, "angle_from_the_leaving_atom": 176}, {"atoms": "Si2–O3", "group": "O(Si)", "length_ang": 1.655, "bond_order": 0.67, "charge": -1.02, "hydrogen_bonds_accepted": 0, "angle_from_the_leaving_atom": 88}, {"atoms": "Si2–O12", "group": "O(Si)", "length_ang": 1.669, "bond_order": 0.64, "charge": -1.01, "hydrogen_bonds_accepted": 1, "angle_from_the_leaving_atom": 88}, {"atoms": "Si2–O20", "group": "OH", "length_ang": 1.64, "bond_order": 0.78, "charge": -0.88, "hydrogen_bonds_accepted": 0, "angle_from_the_leaving_atom": 82}], "imaginary_modes_counted_as_real_per_cm": ["8i"]}, {"point": "saddle 4", "what": "Between the two ends of its descents, Si2–O16 breaks.", "unstable_mode_per_cm": "66i", "that_mode_mostly_changes": ["Si2–O16"], "free_energy_at_25_C_kJ_per_mol": {"ωB97M-V": 59.6, "PBE0-D3(BJ)": 62.5, "r²SCAN-D4": 56.7, "LC-ωPBE-D3(BJ)": 59.8, "ωB97M-V in C-PCM": 63.8}, "energy_without_thermal_terms_by_ωB97M-V_kJ_per_mol": 9.6, "centre": "Si2", "centre's_charge": 1.94, "centre's_neighbours": [{"atoms": "Si2–O16", "group": "OH(Si), which leaves", "length_ang": 2.111, "bond_order": 0.28, "charge": -0.86, "hydrogen_bonds_accepted": 0}, {"atoms": "Si2–F1", "group": "F", "length_ang": 1.671, "bond_order": 0.55, "charge": -0.62, "hydrogen_bonds_accepted": 0, "angle_from_the_leaving_atom": 175}, {"atoms": "Si2–O3", "group": "O(Si)", "length_ang": 1.649, "bond_order": 0.68, "charge": -1.01, "hydrogen_bonds_accepted": 0, "angle_from_the_leaving_atom": 87}, {"atoms": "Si2–O12", "group": "O(Si)", "length_ang": 1.662, "bond_order": 0.66, "charge": -1.0, "hydrogen_bonds_accepted": 1, "angle_from_the_leaving_atom": 86}, {"atoms": "Si2–O20", "group": "OH", "length_ang": 1.633, "bond_order": 0.79, "charge": -0.88, "hydrogen_bonds_accepted": 0, "angle_from_the_leaving_atom": 80}]}, {"point": "the products' complex", "molecules": "Si₆H₇O₁₀F + 3 H₂O", "free_energy_at_25_C_kJ_per_mol": {"ωB97M-V": 12.0, "PBE0-D3(BJ)": 5.9, "r²SCAN-D4": 3.1, "LC-ωPBE-D3(BJ)": 12.2, "ωB97M-V in C-PCM": 15.3}, "energy_without_thermal_terms_by_ωB97M-V_kJ_per_mol": -33.8, "centre": "Si2", "centre's_charge": 2.01, "centre's_neighbours": [{"atoms": "Si2–O16", "group": "OH(Si), which leaves", "length_ang": 3.72, "bond_order": 0, "charge": -0.9, "hydrogen_bonds_accepted": 1}, {"atoms": "Si2–F1", "group": "F", "length_ang": 1.596, "bond_order": 0.65, "charge": -0.57, "hydrogen_bonds_accepted": 0}, {"atoms": "Si2–O3", "group": "O(Si)", "length_ang": 1.639, "bond_order": 0.7, "charge": -1.01, "hydrogen_bonds_accepted": 1}, {"atoms": "Si2–O12", "group": "O(Si)", "length_ang": 1.631, "bond_order": 0.72, "charge": -1.02, "hydrogen_bonds_accepted": 0}, {"atoms": "Si2–O20", "group": "OH", "length_ang": 1.6, "bond_order": 0.83, "charge": -0.92, "hydrogen_bonds_accepted": 0}]}], "barrier": {"at_25_C_kJ_per_mol": {"ωB97M-V": 60.0, "PBE0-D3(BJ)": 62.5, "r²SCAN-D4": 56.7, "LC-ωPBE-D3(BJ)": 59.8, "ωB97M-V in C-PCM": 65.9}, "range_over_the_methods_kJ_per_mol": 9.2, "that_range_as_percent_of_ωB97M-V's_barrier": 15, "by_ωB97M-V_it_runs": "from the separate reactants to saddle 3", "its_parts_by_ωB97M-V_kJ_per_mol": {"energy_in_a_vacuum": 21.2, "the_continuum": -9.2, "zero_point_energy": -0.2, "thermal_enthalpy": -1.6, "minus_T_times_entropy": 49.8}, "the_same_rise_by_the_structures'_B3LYP-D4_kJ_per_mol": 54.9}, "rates": [{"celsius": 25, "barrier_by_ωB97M-V_kJ_per_mol": 60.0, "log10_of_the_rate_per_second_in_pure_water": {"ωB97M-V": 2.3, "PBE0-D3(BJ)": 1.8, "r²SCAN-D4": 2.9, "LC-ωPBE-D3(BJ)": 2.3, "ωB97M-V in C-PCM": 1.3}}, {"celsius": 80, "barrier_by_ωB97M-V_kJ_per_mol": 69.8, "log10_of_the_rate_per_second_in_pure_water": {"ωB97M-V": 2.5, "PBE0-D3(BJ)": 2.3, "r²SCAN-D4": 3.1, "LC-ωPBE-D3(BJ)": 2.7, "ωB97M-V in C-PCM": 1.7}}, {"celsius": 160, "barrier_by_ωB97M-V_kJ_per_mol": 84.1, "log10_of_the_rate_per_second_in_pure_water": {"ωB97M-V": 2.8, "PBE0-D3(BJ)": 2.7, "r²SCAN-D4": 3.4, "LC-ωPBE-D3(BJ)": 3.0, "ωB97M-V in C-PCM": 2.1}}], "another_path": {"mechanism": "associative: the centre takes a new group, and the bond breaks afterwards", "points": ["the reactants' complex", "saddle 1", "intermediate 1", "saddle 2", "intermediate 2", {"point": "saddle 5", "what": "Between the two ends of its descents, Si2–O16 breaks, H29 moves from O18 to O16 and H33 moves from O17 to O18.", "unstable_mode_per_cm": "364i", "that_mode_mostly_changes": ["O18–H29", "O16–H29"], "free_energy_at_25_C_kJ_per_mol": {"ωB97M-V": 62.5, "PBE0-D3(BJ)": 62.7, "r²SCAN-D4": 54.7, "LC-ωPBE-D3(BJ)": 59.6, "ωB97M-V in C-PCM": 69.1}, "energy_without_thermal_terms_by_ωB97M-V_kJ_per_mol": 14.7, "centre": "Si2", "centre's_charge": 1.92, "centre's_neighbours": [{"atoms": "Si2–O16", "group": "OH(Si), which leaves", "length_ang": 1.936, "bond_order": 0.38, "charge": -0.89, "hydrogen_bonds_accepted": 0}, {"atoms": "Si2–F1", "group": "F", "length_ang": 1.701, "bond_order": 0.52, "charge": -0.63, "hydrogen_bonds_accepted": 0, "angle_from_the_leaving_atom": 176}, {"atoms": "Si2–O3", "group": "O(Si)", "length_ang": 1.661, "bond_order": 0.66, "charge": -1.02, "hydrogen_bonds_accepted": 0, "angle_from_the_leaving_atom": 89}, {"atoms": "Si2–O12", "group": "O(Si)", "length_ang": 1.676, "bond_order": 0.63, "charge": -1.01, "hydrogen_bonds_accepted": 1, "angle_from_the_leaving_atom": 89}, {"atoms": "Si2–O20", "group": "OH", "length_ang": 1.644, "bond_order": 0.78, "charge": -0.89, "hydrogen_bonds_accepted": 0, "angle_from_the_leaving_atom": 84}], "other_changing_bonds": [{"atoms": "O16–H29", "length_ang": 1.144, "bond_order": 0.47}, {"atoms": "O17–H33", "length_ang": 1.609, "bond_order": 0.15}, {"atoms": "O18–H29", "length_ang": 1.295, "bond_order": 0.34}]}, "the products' complex"], "barrier_at_25_C_kJ_per_mol": {"ωB97M-V": 62.5, "PBE0-D3(BJ)": 62.7, "r²SCAN-D4": 54.7, "LC-ωPBE-D3(BJ)": 59.6, "ωB97M-V in C-PCM": 69.1}}, "net_reaction": {"about": "That bond's reaction with the neutral reagent, between separate molecules in the continuum with no explicit water, each at 1 mol/L but for water, which is pure. Against eight measured equilibria, ωB97M-V's net reactions are 28 kJ/mol (109%) too favourable for the four in which HF replaces a borate's OH, and 6 (47%) off on average for the rest.", "smiles": "F[Si]12O[SiH]3O[SiH]4O[SiH](O3)O[SiH](O[SiH](O4)O1)O2 + O >> O[SiH]1O[SiH]2O[SiH](O1)O[SiH]1O[SiH](O2)O[Si](O)(F)O1", "free_energy_at_25_C_kJ_per_mol": {"ωB97M-V": 9.4, "PBE0-D3(BJ)": 5.7, "r²SCAN-D4": 3.6, "LC-ωPBE-D3(BJ)": 12.7, "CCSD(T)": 9.4, "ωB97M-V in C-PCM": 10.0}, "energy_without_thermal_terms_by_ωB97M-V_kJ_per_mol": -18.9}, "other_saddles_or_held_points": {"about": "These are the structures' own B3LYP-D4 energies, with no thermal terms, above the reactants' complex. None is on the paths above.", "list": [{"between": ["the reactants' complex", "intermediate 2"], "is_a_saddle": true, "energy_kJ_per_mol": 35.2, "changing_bonds_ang": ["Si–O 1.88", "O–H 1.04", "O–H 1.48"]}]}, "starts_in_the_search": 10717, "series": ["SiF with three bridges to a siloxane cage, in which what changes is the cage", "SiF–O at a corner of the prism Si₆O₉, on the edge between its two triangles, whose other corners bear H with each etchant"], "structures_ang": {"the separate cluster": ["F -3.534 -0.236 1.467", "Si -2.074 -0.134 0.859", "O -1.112 -1.133 1.688", "Si 0.473 -1.565 1.645", "O 0.804 -2.134 0.140", "Si 1.391 -1.396 -1.209", "O 2.193 -0.066 -0.668", "Si 2.043 0.819 0.710", "O 1.376 -0.203 1.815", "O 0.990 2.040 0.434", "Si -0.552 2.251 -0.058", "O -0.742 1.543 -1.529", "Si -1.203 0.032 -1.981", "O 0.125 -0.905 -2.122", "O -2.101 -0.536 -0.715", "O -1.536 1.396 0.958", "H 0.743 -2.547 2.686", "H 2.254 -2.279 -1.983", "H 3.322 1.352 1.161", "H -0.896 3.666 -0.075", "H -1.964 0.034 -3.223"], "the reactants' complex": ["F 0.126 2.892 1.320", "Si 0.680 1.472 0.885", "O 2.304 1.495 0.885", "Si 3.378 0.709 -0.095", "O 3.752 -0.716 0.611", "Si 2.993 -2.059 1.150", "O 2.133 -2.709 -0.093", "Si 0.584 -2.492 -0.591", "O 0.541 -1.297 -1.702", "Si 0.950 0.279 -1.829", "O 2.556 0.416 -1.485", "O 0.199 1.116 -0.621", "O -0.240 -1.969 0.745", "Si 0.274 -1.247 2.137", "O 1.867 -1.614 2.265", "O 0.127 0.374 1.938", "O -2.886 -0.925 -0.032", "O -2.590 2.839 -1.030", "O -3.092 1.462 1.297", "O -2.293 0.434 -2.351", "H 4.582 1.499 -0.317", "H 3.961 -3.000 1.698", "H 0.005 -3.712 -1.136", "H 0.645 0.801 -3.151", "H -0.497 -1.675 3.296", "H -3.001 0.554 0.910", "H -2.069 -1.371 0.250", "H -1.755 3.328 -0.987", "H -2.384 1.341 -1.967", "H -2.499 1.475 2.062", "H -2.704 2.444 -0.131", "H -2.663 -0.518 -0.905", "H -2.986 0.374 -3.025"], "saddle 1": ["F 0.156 2.867 1.676", "Si 0.368 1.396 1.085", "O 2.040 1.386 1.071", "Si 3.185 0.779 0.087", "O 3.684 -0.672 0.669", "Si 2.993 -2.079 1.124", "O 2.144 -2.689 -0.147", "Si 0.582 -2.491 -0.614", "O 0.489 -1.245 -1.663", "Si 0.852 0.351 -1.707", "O 2.452 0.525 -1.367", "O 0.050 1.100 -0.490", "O -0.242 -2.073 0.755", "Si 0.265 -1.432 2.193", "O 1.869 -1.770 2.285", "O 0.040 0.178 2.124", "O -2.842 -0.718 0.144", "O -2.524 2.837 -1.384", "O -1.899 1.603 1.046", "O -2.604 0.266 -2.397", "H 4.341 1.661 -0.047", "H 4.010 -3.013 1.591", "H 0.038 -3.700 -1.221", "H 0.516 0.910 -3.009", "H -0.467 -1.992 3.322", "H -2.310 0.724 0.794", "H -2.109 -1.339 0.296", "H -1.744 3.319 -1.697", "H -2.594 1.220 -2.141", "H -2.301 1.862 1.890", "H -2.285 2.535 -0.479", "H -2.778 -0.472 -0.813", "H -3.377 0.165 -2.973"], "intermediate 1": ["F 0.643 3.117 -0.772", "Si 0.063 1.611 -0.575", "O 0.123 1.315 -2.264", "Si -0.735 0.546 -3.392", "O -0.065 -0.926 -3.703", "Si 0.418 -2.212 -2.824", "O -0.866 -2.784 -1.963", "Si -1.424 -2.409 -0.466", "O -2.547 -1.232 -0.586", "Si -2.647 0.302 -1.163", "O -2.238 0.287 -2.754", "O -1.540 1.218 -0.391", "O -0.129 -1.802 0.361", "Si 1.310 -1.162 -0.162", "O 1.507 -1.721 -1.695", "O 1.168 0.449 -0.148", "O -0.038 2.129 1.260", "O -0.630 -0.086 2.672", "O 2.316 2.522 2.316", "O 2.018 0.126 3.581", "H -0.830 1.277 -4.653", "H 0.974 -3.240 -3.697", "H -1.990 -3.573 0.207", "H -4.002 0.803 -0.961", "H 2.415 -1.587 0.691", "H -0.377 1.383 1.826", "H 0.856 2.379 1.663", "H 2.387 3.231 2.974", "H -1.390 -0.186 3.266", "H -0.685 -0.823 2.036", "H 1.085 -0.037 3.317", "H 2.324 1.675 2.834", "H 2.525 -0.590 3.167"], "saddle 2": ["F 0.282 -0.936 3.447", "Si 0.006 -0.461 1.872", "O -0.793 0.421 0.665", "Si -1.818 0.226 -0.569", "O -0.961 0.139 -1.971", "Si 0.294 -0.744 -2.521", "O -0.104 -2.337 -2.482", "Si 0.101 -3.486 -1.320", "O -1.218 -3.513 -0.361", "Si -2.024 -2.455 0.608", "O -2.573 -1.220 -0.336", "O -0.996 -1.821 1.687", "O 1.395 -2.983 -0.441", "Si 2.044 -1.494 -0.179", "O 1.554 -0.571 -1.467", "O 1.459 -0.854 1.183", "O 0.350 1.189 2.549", "O 2.197 2.208 -0.929", "O -0.648 3.346 1.795", "O -0.083 3.705 -0.790", "H -2.787 1.313 -0.686", "H 0.661 -0.312 -3.865", "H 0.324 -4.803 -1.905", "H -3.137 -3.162 1.237", "H 3.501 -1.559 -0.123", "H 0.654 1.269 3.468", "H -0.084 2.089 2.202", "H -1.609 3.330 1.923", "H 2.535 2.194 -0.020", "H 2.000 1.274 -1.131", "H -0.730 3.394 -1.441", "H -0.507 3.483 0.815", "H 0.716 3.132 -0.913"], "intermediate 2": ["F -1.827 -0.209 -2.931", "Si -0.932 0.436 -1.620", "O -2.354 0.946 -0.909", "Si -2.963 1.372 0.530", "O -3.418 0.026 1.354", "Si -2.746 -1.364 1.880", "O -1.508 -1.009 2.906", "Si 0.098 -0.794 2.632", "O 0.375 0.781 2.310", "Si -0.134 1.844 1.157", "O -1.745 2.098 1.366", "O 0.086 1.163 -0.299", "O 0.446 -1.687 1.286", "Si -0.515 -2.148 0.011", "O -2.049 -2.140 0.611", "O -0.400 -1.095 -1.201", "O 3.111 -1.666 0.321", "O 2.627 0.948 -3.109", "O -0.058 1.377 -2.703", "O 2.634 0.681 -0.586", "H -4.115 2.260 0.403", "H -3.758 -2.190 2.531", "H 0.902 -1.225 3.770", "H 0.613 3.089 1.337", "H -0.124 -3.485 -0.428", "H 3.833 -1.694 0.969", "H 2.292 -1.835 0.830", "H 3.079 1.749 -3.419", "H 2.778 0.750 -1.605", "H 1.665 1.177 -3.079", "H -0.396 1.278 -3.607", "H 1.636 0.829 -0.459", "H 2.867 -0.261 -0.249"], "saddle 3": ["F 3.077 1.043 0.400", "Si 1.609 0.232 0.665", "O 1.093 0.474 -0.910", "Si 0.730 1.912 -1.619", "O -0.809 1.800 -2.173", "Si -2.219 1.320 -1.499", "O -2.634 2.378 -0.310", "Si -2.323 2.377 1.306", "O -0.955 3.226 1.586", "Si 0.620 2.969 1.207", "O 0.781 3.047 -0.432", "O 0.990 1.434 1.629", "O -2.041 0.805 1.700", "Si -1.613 -0.506 0.815", "O -1.962 -0.117 -0.742", "O 0.003 -0.819 0.979", "O 0.297 -3.201 1.414", "O 0.977 -4.044 -0.981", "O 0.264 -1.808 -2.376", "O 2.367 -1.118 1.216", "H 1.619 2.258 -2.723", "H -3.255 1.226 -2.521", "H -3.431 2.943 2.067", "H 1.444 3.979 1.864", "H -2.341 -1.699 1.235", "H 0.201 -1.907 1.205", "H 0.609 -3.590 0.537", "H 1.930 -4.176 -1.098", "H 0.756 -3.242 -1.522", "H -0.702 -1.750 -2.324", "H 0.576 -1.032 -1.867", "H 1.008 -3.368 2.054", "H 3.334 -1.048 1.216"], "intermediate 3": ["F 2.577 -0.250 -2.159", "Si 1.396 -0.663 -1.031", "O 2.390 -0.502 0.283", "Si 3.087 0.866 0.851", "O 2.655 1.035 2.423", "Si 1.224 0.974 3.210", "O 0.289 2.236 2.722", "Si -0.842 2.361 1.534", "O -0.120 2.893 0.166", "Si 1.014 2.270 -0.838", "O 2.423 2.104 -0.010", "O 0.528 0.748 -1.233", "O -1.375 0.828 1.271", "Si -0.729 -0.644 1.591", "O 0.429 -0.380 2.719", "O -0.048 -1.276 0.219", "O -3.414 -1.840 -1.443", "O -1.374 -3.261 -0.508", "O -2.221 0.565 -1.965", "O 1.034 -2.083 -1.768", "H 4.542 0.872 0.746", "H 1.442 0.990 4.651", "H -1.924 3.262 1.911", "H 1.174 3.144 -1.994", "H -1.743 -1.583 2.059", "H -2.993 -0.973 -1.672", "H -3.833 -2.146 -2.262", "H -2.174 -2.823 -0.922", "H -0.559 -2.145 -0.131", "H -2.228 0.790 -2.908", "H -1.276 0.586 -1.711", "H 1.557 -2.255 -2.566", "H -0.909 -3.702 -1.236"], "saddle 4": ["F 2.632 -0.996 -1.854", "Si 1.275 -1.013 -0.879", "O 2.078 -1.087 0.559", "Si 3.046 0.058 1.222", "O 2.490 0.384 2.727", "Si 1.023 0.757 3.345", "O 0.541 2.210 2.742", "Si -0.374 2.597 1.432", "O 0.610 2.843 0.149", "Si 1.649 1.915 -0.707", "O 2.852 1.399 0.285", "O 0.832 0.561 -1.175", "O -1.292 1.269 1.124", "Si -1.126 -0.315 1.528", "O -0.062 -0.338 2.776", "O -0.502 -1.158 0.252", "O -2.295 -2.703 -0.651", "O -3.095 -1.243 -2.754", "O -1.811 1.092 -2.115", "O 0.574 -2.297 -1.603", "H 4.448 -0.337 1.297", "H 1.082 0.770 4.801", "H -1.187 3.784 1.672", "H 2.176 2.680 -1.833", "H -2.410 -0.903 1.900", "H -2.614 -2.244 -1.477", "H -1.948 -3.560 -0.944", "H -2.626 -0.391 -2.567", "H -1.177 -1.836 -0.160", "H -2.229 1.433 -1.309", "H -0.901 0.874 -1.835", "H 1.086 -2.665 -2.341", "H -2.746 -1.543 -3.607"], "the products' complex": ["F 3.857 1.177 -0.084", "Si 2.278 0.999 0.064", "O 1.674 0.543 -1.389", "Si 0.741 1.313 -2.519", "O -0.704 0.563 -2.584", "Si -2.076 0.370 -1.720", "O -2.528 1.822 -1.099", "Si -2.229 2.523 0.360", "O -0.865 3.413 0.249", "Si 0.614 3.465 -0.430", "O 0.536 2.839 -1.949", "O 1.620 2.454 0.396", "O -1.985 1.278 1.401", "Si -1.812 -0.347 1.218", "O -1.743 -0.589 -0.421", "O -0.413 -0.787 1.910", "O 1.592 -3.951 0.721", "O 0.594 -2.295 -1.221", "O 0.106 -3.135 2.816", "O 2.059 -0.094 1.211", "H 1.371 1.301 -3.834", "H -3.113 -0.200 -2.571", "H -3.335 3.374 0.783", "H 1.115 4.834 -0.434", "H -2.951 -1.074 1.783", "H 0.658 -3.509 2.076", "H 1.278 -3.339 0.008", "H 1.173 -1.527 -1.363", "H -0.237 -1.901 -0.902", "H -0.663 -3.722 2.890", "H -0.273 -1.726 2.287", "H 2.525 -3.726 0.855", "H 1.136 -0.346 1.491"], "saddle 5": ["F 2.334 -0.327 -2.202", "Si 1.206 -0.714 -0.989", "O 2.313 -0.531 0.236", "Si 3.090 0.835 0.685", "O 2.792 1.073 2.281", "Si 1.417 1.044 3.166", "O 0.467 2.312 2.721", "Si -0.741 2.431 1.610", "O -0.109 2.926 0.185", "Si 0.927 2.240 -0.884", "O 2.392 2.065 -0.162", "O 0.370 0.724 -1.190", "O -1.313 0.902 1.417", "Si -0.664 -0.575 1.715", "O 0.572 -0.306 2.758", "O -0.115 -1.263 0.315", "O -2.911 -2.149 -2.267", "O -1.483 -3.177 -0.329", "O -2.374 0.481 -1.847", "O 0.805 -2.132 -1.719", "H 4.532 0.799 0.465", "H 1.734 1.084 4.588", "H -1.781 3.356 2.045", "H 1.018 3.078 -2.075", "H -1.658 -1.480 2.286", "H -2.715 -1.179 -2.181", "H -2.575 -2.404 -3.140", "H -2.090 -3.434 0.385", "H -0.730 -2.179 0.010", "H -2.504 1.041 -2.628", "H -1.427 0.583 -1.619", "H 1.282 -2.288 -2.547", "H -2.061 -2.840 -1.088"]}, "run_times": ["search by a learned potential (OrbMol-v2) plus a model of solvation (33 atoms): 926 s on 32 vCPUs (AMD EPYC).", "convergence of saddles, with the descents to their ends, by B3LYP-D4 in C-PCM water, in PySCF, 6 runs (33 atoms): 1,033 to 3,334 s each on 16 vCPUs (AMD EPYC, Intel Xeon).", "relaxation of the lowest candidates by B3LYP-D4 in C-PCM water, in PySCF, 8 runs (21 to 33 atoms): 70 to 1,389 s each on 16 vCPUs (AMD EPYC, Intel Xeon).", "vibrations by B3LYP-D4 in C-PCM water, in PySCF, 22 runs (21 to 33 atoms): 636 to 1,671 s each on 32 vCPUs (AMD EPYC, Intel Xeon).", "def2-TZVPD single points in PySCF, in four functionals in SMD water, and in ωB97M-V also in C-PCM and a vacuum, 12 runs (33 atoms): 788 to 1,753 s each on 16 vCPUs (AMD EPYC, Intel Xeon).", "search by a learned potential (OrbMol-v2) plus a model of solvation, 3 runs (12 to 24 atoms): 199 to 291 s each on 16 vCPUs (AMD EPYC, Intel Xeon).", "relaxation of the lowest candidates by B3LYP-D4 in C-PCM water, in PySCF, 2 runs (3 to 12 atoms): 17 to 133 s each on 4 vCPUs (AMD EPYC).", "vibrations by B3LYP-D4 in C-PCM water, in PySCF, 2 runs (3 to 12 atoms): 7 to 235 s each on 4 vCPUs (AMD EPYC, Intel Xeon).", "search by a learned potential (OrbMol-v2) plus a model of solvation (3 atoms): 10 s on 4 vCPUs (AMD EPYC).", "def2-TZVPD single points in PySCF, in four functionals in SMD water, and in ωB97M-V also in C-PCM and a vacuum, 2 runs (21 to 24 atoms): 558 to 783 s each on 8 vCPUs (AMD EPYC).", "def2-TZVPD single points in PySCF, in four functionals in SMD water, and in ωB97M-V also in C-PCM and a vacuum, 2 runs (3 to 12 atoms): 18 to 81 s each on 4 vCPUs (AMD EPYC)."]}